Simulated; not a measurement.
{"formula": "ZnFeSn2O6", "space_group": "P1", "property": "piezoelectric response", "method": {"name": "r²SCAN+U (U = 2.5 eV on Fe), from the Berry phases and stresses of strained cells, the Born charges and the vibrations at Γ, at 0 K, with those charges from Berry phases, and with the electronic permittivity in HSE06, in its magnetic order", "program": "dft", "known_error": "In our tests of r²SCAN on three crystals like wurtzite, d₃₃ was 2 to 20% from the measured one, and a soft crystal's coefficients, or those whose electrons' and atoms' parts largely cancel, can be much further off; none of those tests was on a magnet."}, "notes": ["Perturbation theory here doesn't take r²SCAN with spin, so the electronic permittivity, on which k² and g rest in part, is HSE06's. In our tests HSE06's electronic permittivity was 5% below the measured one in MnO, and 7 to 25% below PBEsol+U's in four oxides.", "The coefficients are the independent ones of one domain, in Voigt's notation, with x along a and y in the plane of a and b. e is for a held strain, and d for a free crystal. Both change sign in the inverted crystal.", "The values leave out spin–orbit coupling.", "The remaining notes are on the crystal's structure and ground state.", "In our tests on oxides, the gap in r²SCAN with a U missed measured ones by 0.5 eV on average, and was about as often too wide as too narrow.", "r²SCAN+U can choose the wrong magnetic order, or give one to a crystal that really has none.", "With a U, an order of the d orbitals can distort a crystal far more than it really does."], "caution": "The crystal's structure or ground state is in some doubt; see the notes after the results.", "structure": {"cell": {"a": 5.286, "b": 5.332, "c": 5.591, "alpha": 91.9, "beta": 116.69, "gamma": 119.45}, "sites": [["Zn", "1a", 0, 0, 0], ["Fe", "1a", 0.4547, 0.7175, 0.178], ["Sn", "1a", 0.0335, 0.5078, 0.5464], ["Sn", "1a", 0.4326, 0.2068, 0.645], ["O", "1a", 0.2329, 0.797, 0.3567], ["O", "1a", 0.2347, 0.9177, 0.8388], ["O", "1a", 0.527, 0.601, 0.8465], ["O", "1a", 0.5495, 0.4022, 0.3572], ["O", "1a", 0.9176, 0.3042, 0.8366], ["O", "1a", 0.9525, 0.1221, 0.3519]], "relaxed_in": "r²SCAN+U (U = 2.5 eV on Fe)", "starting_structure": "a calculated one, made by putting other elements into a structure from the Materials Project or the Crystallography Open Database and relaxing it with the learned potential PET-OMat"}, "values": {"largest_longitudinal_e_C_per_m2": 0.79, "largest_longitudinal_d_pC_per_N": 12.9, "largest_shear_d_pC_per_N": 22.5, "size_of_hydrostatic_d_pC_per_N": 3.6, "largest_longitudinal_g_mV_m_per_N": 95.7, "largest_thickness_coupling_k2_percent": 2.6, "largest_shear_thickness_coupling_k2_percent": 10.3, "largest_clamped_film_e31f_C_per_m2": 0.93, "largest_harvesting_figure_GPa": 7.3, "e_C_per_m2": {"e11": -0.04, "e12": -0.11, "e13": -0.15, "e14": -0.05, "e15": -0.25, "e16": -0.02, "e21": 0.02, "e22": 0.08, "e23": 0.04, "e24": -0.51, "e25": -0.15, "e26": -0.07, "e31": -0.29, "e32": -0.42, "e33": -0.39, "e34": -0.01, "e35": -0.24, "e36": -0.01}, "d_pC_per_N": {"d11": 0.6, "d12": -0.8, "d13": -1.4, "d14": -3.6, "d15": -9.4, "d16": -2.0, "d21": -0.6, "d22": 0.9, "d23": -0.2, "d24": -19.0, "d25": -9.1, "d26": -3.8, "d31": 0.5, "d32": -1.7, "d33": -2.1, "d34": -1.9, "d35": -9.7, "d36": -1.7}}, "ground_state": {"method": "r²SCAN+U", "program": "dft", "energy_above_hull_meV_per_atom": 42, "magnetic_order": "antiferromagnetic", "kind_of_order_is_decided_in_this_method": false}, "notes_on_the_results": {"notes": ["Elastic constants, with the atoms free and no field: C₁₁ = 307, C₁₂ = 156, C₁₃ = 109, C₂₂ = 281, C₂₃ = 98.0, C₃₃ = 211, C₄₄ = 32.5, C₅₅ = 35.4 and C₆₆ = 78.8 GPa, among others.", "The longitudinal e is largest in size along (x, y, z) = (0.45, 0.54, 0.70), at −0.79 C/m². Of that, −0.07 comes from the electrons with the atoms held, and −0.72 from the atoms' shifts.", "A plate's most nearly longitudinal thickness vibration has a coupling k² of up to 2.6%, with the plate's normal along (x, y, z) = (0.47, 0.47, 0.75). Along it, the static permittivity with the cell held is 14.7, and the stiffness against stretching is 177 GPa. A shear thickness vibration's k² is up to 10.3%, with the normal along (x, y, z) = (0.38, 0.92, 0.02). Its motion is along (x, y, z) = (0.19, −0.08, 0.98), with an e of 0.55 C/m² in size and a stiffness at zero field of 25.4 GPa. The static permittivity along that normal is 11.5.", "In a film that its substrate holds in the plane, the transverse coefficient e₃₁,f, which is the charge on its faces for a stretch in the plane, is up to 0.93 C/m² in size, with the film's normal along (x, y, z) = (0.25, 0.83, 0.51). With that normal, e₃₁,f is +0.93 C/m² for a stretch along (x, y, z) = (−0.52, −0.33, 0.79), against +0.27 for one across that. Of the +0.93, +0.09 comes from the electrons with the atoms held, and +0.84 from the atoms' shifts, to which the vibration at 418 cm⁻¹ (94% O, by kinetic energy) gives +0.45. The harvesting figure e₃₁,f²/ε is up to 7.3 GPa, with the normal along (x, y, z) = (0.23, 0.85, 0.47), where the film's relative permittivity is 13.3.", "In size, the largest longitudinal d is 12.9 pC/N, along (x, y, z) = (0.47, 0.61, 0.64). The largest voltage coefficient g of a plate with electrodes on its faces, which is d over the free crystal's permittivity, both along its normal, is 95.7 mV m/N, along (x, y, z) = (0.48, 0.64, 0.59). The largest shear coefficient of any cut is 22.5 pC/N in size, with the field along (x, y, z) = (0.41, 0.91, 0.05), and the shear in a plane that contains the field. The hydrostatic coefficient, which is the polarisation that an equal pressure on all sides gives, is 3.6 pC/N in size.", "A comparison in PBEsol, with a U of 3.5 eV on Fe, on the crystal relaxed again, gave no result. Under a small strain the magnetic atoms' orbitals changed their filling, so the response couldn't be followed. That relaxation, and any run in PBEsol with phonons or Berry phases, count in this record's times, but not in its values.", "The remaining notes are on the crystal's structure and ground state.", "The crystal's relaxation began in space group R3 with 10 atoms in the primitive cell, and didn't keep that symmetry.", "The lowest calculated mixture of competing phases rests on the fitted energy of Fe, with which that metal's compounds are usually off by 0.1 eV for each of its atoms, and seldom by over 0.3. Alloys and other metal-rich compounds of Fe are left out in r²SCAN+U, and one of them might lower the mixture.", "The magnetic order is undecided, since the lowest states are too close to rank with confidence.", "The gap depends on the order: in r²SCAN+U and on the same k-points, another state, with a net moment of 4.0 μB per formula unit, has a gap that is 0.08 eV narrower."]}, "run_times": {"this_property": ["r²SCAN+U finite-difference Γ-point phonons with their ground state (20 atoms, 168 k-points, spin-polarised): 39 min on 16 vCPUs (AMD EPYC).", "r²SCAN+U single point with Berry-phase polarisation, 74 runs (20 atoms, spin-polarised): from 55 s (196 k-points) to 2.3 min (405 k-points) on 16 vCPUs (AMD EPYC), summing to 1.7 h.", "HSE06 single point (20 atoms, 32 k-points, spin-polarised): 11 min on 16 vCPUs (AMD EPYC).", "HSE06 DFPT permittivity and Born charges with their ground state (20 atoms, 32 k-points, spin-polarised): 56 min on 32 vCPUs (AMD EPYC).", "PBEsol+U single point, 4 runs (20 atoms, spin-polarised): from 15 s (60 k-points) to 56 s (168 k-points) on 16 vCPUs (AMD EPYC), summing to 2.3 min.", "PBEsol+U single point, 2 runs (20 atoms, 24 k-points, spin-polarised, light settings): 17 to 22 s each on 4 vCPUs (AMD EPYC).", "PBEsol+U search for the lowest filling of the orbitals, 2 runs (20 atoms, 12 k-points, spin-polarised, light settings): 21 to 22 s each on 4 vCPUs (AMD EPYC).", "PBEsol+U relaxation (20 atoms, 96 k-points, spin-polarised, 6 steps): 48 s on 16 vCPUs (AMD EPYC).", "PBEsol+U single point with band energies, 2 runs (20 atoms, 168 k-points, spin-polarised): 41 s (bands at 37 k-points) and 80 s (bands at 285 k-points) on 16 vCPUs (AMD EPYC).", "PBEsol+U DFPT Γ-point phonons, permittivity and Born charges with their ground state (20 atoms, 168 k-points, 600-point k-mesh for the field's response in a reduced basis, spin-polarised): 3.5 h on 32 vCPUs (Intel Xeon).", "PBEsol+U single point with Berry-phase polarisation, 11 runs (20 atoms, 405 k-points, spin-polarised): 1.7 to 2.4 min each on 16 vCPUs (AMD EPYC), summing to 21 min.", "Together these used 191 vCPU-hours."]}}